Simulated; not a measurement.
{"material": "Al0.67Sc0.33N with Ga on 8.33% of the cation sites, as a (0001) film at -2% biaxial strain", "series": ["Al0.67Sc0.33N with 4 X on cation sites, in a cell of 48 formula units, as a film at -2% strain: the element X changes", "Al0.67Sc0.33N with 4 Ga on cation sites, in a cell of 48 formula units, as a film: the strain changes", "Al0.67Sc0.33N with n Ga on cation sites, in a cell of 48 formula units, as a film at -2% strain: the number n changes"], "method": "Plane-wave PAW DFT in our DFT code, with static nuclei, in a neutral periodic cell of 48 formula units, Al28Sc16Ga4N48. Structures were searched with the learned potential PET-MAD, which also proposed the steps, and relaxed on r²SCAN+rVV10's forces at the k-point (¼, ¼, ¼). Values in r²SCAN, PBEsol and LDA are each relaxed again in that functional, on its own lattice, and HSE06's are single points on the r²SCAN+rVV10 structures. Energies, gaps and charges are taken on four k-points that include Γ, after a search for lower electronic states, which also tries spin in the main method, and in the others if the gap is narrow. A gap is between the last filled and the first empty level there, a defect's included. The smooth cutoff is centred at 570 eV, or 510 eV in HSE06. The film is a bulk cell with no surfaces, whose plane is held at this strain from the same composition's stress-free wurtzite phase (positive is tensile). Its height is free. The cations are in one fixed quasi-random arrangement. Coordinations are Hoppe's effective ones, with their weighted bond lengths. The dopants' and vacancies' sites aren't searched again in the reversed state, so it can differ in energy. Uniform reversal is a climbing elastic band on which the columns of atoms along c are held in step. The atoms are otherwise free. A barrier is its top over the starting state. That top wasn't tested for a second unstable direction, so a lower way may lie beside it. The polarisation is half the charge that a reversal moves along c, by Berry phases. Those phases, and the images' and the reversed state's energies, are at (¼, ¼, ¼). The steepest slope is the field along c at which the band's own path would run downhill throughout. Nothing is relaxed in a field, so it only estimates the intrinsic coercive field. Real films switch by nuclei and moving walls, at lower fields. The free path holds no atoms, and its barrier depends on the cell's size. It was searched with PET-MAD, on which its way between the saddles rests. The other methods have only the saddle that is highest in the main one.", "known_errors": ["The checks against measurements give mean differences, for r²SCAN+rVV10 unless another method is named. Our marks were set beforehand. A value's is in brackets, and changes between compositions or stresses have to be within 50% of their size, with 80% going the right way.", "The polarisation, against the remanent one of AlScN, AlBN, AlYN, AlGdN, GaScN and ZnMgO films: 7% off on 15 values (mark 10%); the changes are 37% off; 6 of 6 go the right way. This met our marks.", "The steepest slope of a uniform reversal's energy against its polarisation, in stress-free cells, against alloy films' coercive fields: 4.0 times as large on 9 values (mark 50%). This missed our marks. In clamped AlScN it's 6 times. Films switch by nuclei and moving walls.", "That slope's relative changes, against those of coercive fields: the changes are 39% off; 12 of 14 go the right way. This met our marks.", "Barriers have no measured values. Other dopants weren't checked, nor the effects of vacancies.", "VASP's r²SCAN+rVV10 differs by 1% on 6 barriers (of 228 meV per formula unit on average).", "In undoped crystals, on 24 barriers (of 409 meV per formula unit on average), the differences from the RPA are 3% for r²SCAN+rVV10, 4% for r²SCAN, 8% for PBEsol, 4% for LDA and 2% for HSE06.", "The free path is searched twice, the second time harder, and the lower sound one is kept. ", "Our DFT code warns that the Berry phases' mesh is coarse, but 2×2×4 k-points changed 7 polarisations by 0.2% at most.", "Another quasi-random arrangement of the dopants changed 12 uniform barriers by 4% on average, and 19 meV per formula unit at most."], "starting_state": {"r²SCAN+rVV10": {"a_A": 3.201, "c_A": 5.138, "c_over_a": 1.605, "mean_u": 0.3835, "least_and_most_buckling_of_a_column_A": [0.42, 0.7], "volume_per_cation_site_A3": 22.79, "by_element": {"Al": {"coordination": 4.0, "bond_A": 1.893, "bader_charge_e": 2.5}, "Sc": {"coordination": 4.0, "bond_A": 2.057, "bader_charge_e": 1.87}, "Ga": {"coordination": 4.0, "bond_A": 1.945, "bader_charge_e": 1.64}, "N": {"coordination": 3.8, "bond_A": 1.936, "bader_charge_e": -2.22}}, "mean_stress_in_the_plane_GPa": -6.4}, "gap_eV": {"r²SCAN+rVV10": 3.93, "HSE06": 4.84}}, "uniform_reversal": {"by the layered hexagonal structure": {"motion": "Each buckled layer flattens, and buckles the other way.", "barrier_meV_per_formula_unit": {"r²SCAN+rVV10": 392.4, "r²SCAN": 401.4, "PBEsol": 349.3, "LDA": 347.0, "HSE06": 390.7}, "polarisation_uC_per_cm2": {"r²SCAN+rVV10": 123.9, "r²SCAN": 124.1, "PBEsol": 123.1, "LDA": 124.4}, "steepest_slope_as_a_field_there_and_back_MV_per_cm": {"r²SCAN+rVV10": [31.4, 31.5], "r²SCAN": [31.7, 31.9], "PBEsol": [28.3, 28.5], "LDA": [29.0, 29.2]}, "reversed_state's_energy_meV_per_formula_unit": {"r²SCAN+rVV10": 1.5, "r²SCAN": 1.5, "PBEsol": 1.4, "LDA": 1.5}, "r²SCAN+rVV10": {"anions'_mean_travel_against_the_cations_A": 1.198, "effective_charge_of_an_anion_over_that_travel_e": -2.94, "images": {"charge_switched_uC_per_cm2": [0.0, 6.7, 18.3, 36.6, 61.8, 91.6, 124.6, 157.5, 187.8, 212.5, 230.4, 241.4, 247.9], "energy_meV_per_formula_unit": [0.0, 15.5, 62.9, 143.1, 249.9, 349.7, 392.0, 350.0, 248.0, 142.3, 63.7, 17.1, 1.5], "largest_force_left_eV_per_A": 0.03}}, "top": {"r²SCAN+rVV10": {"a_A": 3.201, "c_A": 4.638, "c_over_a": 1.449, "mean_u": 0.5007, "least_and_most_buckling_of_a_column_A": [-0.01, 0.0], "volume_per_cation_site_A3": 20.57, "by_element": {"Al": {"coordination": 3.2, "bond_A": 1.807, "bader_charge_e": 2.52}, "Sc": {"coordination": 4.0, "bond_A": 2.007, "bader_charge_e": 1.84}, "Ga": {"coordination": 3.1, "bond_A": 1.823, "bader_charge_e": 1.67}, "N": {"coordination": 3.2, "bond_A": 1.855, "bader_charge_e": -2.22}}, "mean_stress_in_the_plane_GPa": -38.7}, "gap_eV": {"r²SCAN+rVV10": 1.97, "HSE06": 2.73}}}}, "lowest_free_path_found": {"search": "PET-MAD relaxed 10 paths, towards 1 reversed state. The one that was kept, by its r²SCAN+rVV10 top, began as the route by the layered hexagonal structure, taken by single columns. It has 22 high summits in PET-MAD, of which r²SCAN+rVV10 refined 1.", "barrier_meV_per_formula_unit": {"r²SCAN+rVV10": 75.7, "r²SCAN": 71.9, "PBEsol": 73.5, "LDA": 76.0, "HSE06": 70.9}, "r²SCAN+rVV10": {"barrier_eV_per_cell": 3.63, "barrier_over_the_lowest_uniform_one": 0.19, "columns_at_the_top": {"under a fifth of the way": 14, "on their way": 1, "over four fifths of the way": 9}}, "top": {"r²SCAN+rVV10": {"a_A": 3.201, "c_A": 5.214, "c_over_a": 1.629, "mean_u": 0.4706, "least_and_most_buckling_of_a_column_A": [-0.72, 0.74], "volume_per_cation_site_A3": 23.13, "by_element": {"Al": {"coordination": 3.9, "bond_A": 1.88, "bader_charge_e": 2.5}, "Sc": {"coordination": 3.9, "bond_A": 2.061, "bader_charge_e": 1.88}, "Ga": {"coordination": 3.9, "bond_A": 1.928, "bader_charge_e": 1.65}, "N": {"coordination": 3.7, "bond_A": 1.925, "bader_charge_e": -2.22}}, "mean_stress_in_the_plane_GPa": -7.5}, "gap_eV": {"r²SCAN+rVV10": 3.58, "HSE06": 4.38}}}, "changes": {"from": "Al0.67Sc0.33N with Ga on 8.33% of the cation sites, as a (0001) film at 0% biaxial strain", "the barrier to uniform reversal by the layered hexagonal structure, in meV per formula unit": {"r²SCAN+rVV10": 147.6, "r²SCAN": 145.4, "PBEsol": 143.6, "LDA": 148.2, "HSE06": 145.5, "methods_agree_on_the_sign": "yes"}, "the barrier on the lowest free path found, in meV per formula unit": {"r²SCAN+rVV10": 8.1, "r²SCAN": 7.0, "PBEsol": 8.5, "LDA": 9.5, "HSE06": 7.0, "methods_agree_on_the_sign": "yes"}, "the polarisation that reverses by the layered hexagonal structure, in μC/cm²": {"r²SCAN+rVV10": 12.4, "r²SCAN": 11.9, "PBEsol": 13.1, "LDA": 14.0, "methods_agree_on_the_sign": "yes"}}, "r²SCAN+rVV10_structure_at_the_top_by_the_layered_hexagonal_structure": {"cell_A": [[9.602, 0.0, 0.0], [0.0, 11.088, 0.0], [0.0, 0.0, 9.276]], "fractional_positions": {"Al": "0.0017 0.0179 0.9689; 0.1613 0.2497 0.9700; 0.9984 0.1621 0.2382; 0.9931 0.0048 0.4716; 0.1593 0.2487 0.4711; 0.9912 0.1685 0.7030; 0.1643 0.9281 0.2271; 0.9894 0.4995 0.4700; 0.9931 0.6695 0.7171; 0.1609 0.9226 0.7133; 0.3329 0.1655 0.2211; 0.5006 0.4052 0.2310; 0.5061 0.2458 0.4770; 0.3335 0.4965 0.9704; 0.5016 0.7386 0.9647; 0.5041 0.9191 0.2273; 0.5092 0.7487 0.4761; 0.5083 0.9131 0.7140; 0.8352 0.2458 0.9787; 0.6653 0.1607 0.2252; 0.6733 0.9980 0.4729; 0.8274 0.2472 0.4644; 0.6726 0.1608 0.7207; 0.8372 0.9263 0.2212; 0.6725 0.5001 0.4698; 0.8305 0.7547 0.4730; 0.6775 0.6707 0.7148; 0.8389 0.9216 0.7187", "Sc": "0.1625 0.4102 0.2232; 0.9986 0.4951 0.9637; 0.1662 0.7584 0.9692; 0.1569 0.7533 0.4692; 0.3363 0.9963 0.9709; 0.5019 0.2520 0.9737; 0.3405 0.0020 0.4703; 0.3274 0.1677 0.7215; 0.5115 0.4174 0.7186; 0.3359 0.6654 0.2221; 0.3333 0.4909 0.4731; 0.3331 0.6707 0.7190; 0.6679 0.9968 0.9695; 0.8294 0.4104 0.2240; 0.8321 0.7579 0.9670; 0.6700 0.6667 0.2255", "Ga": "0.1572 0.4158 0.7145; 0.9991 0.6777 0.2160; 0.8345 0.4113 0.7166; 0.6667 0.4983 0.9750", "N": "0.9994 0.0032 0.2277; 0.1648 0.2315 0.2303; 0.9935 0.1677 0.4718; 0.1457 0.4115 0.4599; 0.9999 0.0071 0.7135; 0.1471 0.2528 0.7119; 0.9990 0.1769 0.9702; 0.1790 0.4092 0.9796; 0.9954 0.5152 0.2149; 0.1617 0.7650 0.2217; 0.9817 0.6601 0.4862; 0.1557 0.9300 0.4676; 0.9954 0.5033 0.7208; 0.1520 0.7603 0.7168; 0.9999 0.6669 0.9483; 0.1532 0.9320 0.9736; 0.3385 0.0011 0.2246; 0.4999 0.2424 0.2224; 0.3331 0.1826 0.4778; 0.5175 0.4066 0.4805; 0.3365 0.9850 0.7183; 0.5138 0.2401 0.7275; 0.3205 0.1715 0.9657; 0.4980 0.4267 0.9687; 0.3440 0.4877 0.2319; 0.5015 0.7616 0.2271; 0.3429 0.6720 0.4721; 0.5180 0.9105 0.4762; 0.3242 0.4928 0.7125; 0.5171 0.7506 0.7141; 0.3404 0.6575 0.9689; 0.5019 0.8956 0.9658; 0.6676 0.9980 0.2226; 0.8320 0.2321 0.2316; 0.6656 0.1604 0.4680; 0.8326 0.4112 0.4631; 0.6712 0.9986 0.7204; 0.8291 0.2463 0.7119; 0.6779 0.1691 0.9781; 0.8216 0.4049 0.9781; 0.6526 0.4913 0.2392; 0.8409 0.7666 0.2205; 0.6720 0.6664 0.4670; 0.8354 0.9180 0.4746; 0.6847 0.5116 0.7058; 0.8334 0.7587 0.7203; 0.6612 0.6604 0.9730; 0.8510 0.9313 0.9664"}}, "run_times": ["one route's r²SCAN+rVV10 relaxations and elastic bands in our DFT code, with starts and steps from PET-MAD (96 atoms): 590 s on 8 vCPUs (AMD EPYC).", "a search for paths with PET-MAD, and its r²SCAN+rVV10 saddles in our DFT code, 2 runs (96 atoms): 2,062 to 6,748 s each on 16 vCPUs (Intel Xeon).", "r²SCAN+rVV10 single points in our DFT code, with a search for lower electronic states and Bader charges (96 atoms): 1,094 s on 8 vCPUs (Intel Xeon).", "the phases, bands and saddle relaxed again in r²SCAN, in our DFT code, with steps from PET-MAD (96 atoms): 828 s on 8 vCPUs (Intel Xeon).", "r²SCAN single points in our DFT code, with a search for lower electronic states (96 atoms): 372 s on 8 vCPUs (Intel Xeon).", "the phases, bands and saddle relaxed again in PBEsol, in our DFT code, with steps from PET-MAD (96 atoms): 362 s on 8 vCPUs (AMD EPYC).", "PBEsol single points in our DFT code, with a search for lower electronic states (96 atoms): 128 s on 8 vCPUs (AMD EPYC).", "the phases, bands and saddle relaxed again in LDA, in our DFT code, with steps from PET-MAD (96 atoms): 1,717 s on 8 vCPUs (Intel Xeon).", "LDA single points in our DFT code, with a search for lower electronic states (96 atoms): 48 s on 8 vCPUs (AMD EPYC).", "HSE06 single points in our DFT code, with a search for lower electronic states (96 atoms): 752 s on 16 vCPUs (AMD EPYC).", "r²SCAN+rVV10 single points in our DFT code, with a search for lower electronic states and Berry phases (96 atoms): 378 s on 8 vCPUs (AMD EPYC).", "r²SCAN single points in our DFT code, with a search for lower electronic states and Berry phases (96 atoms): 2,765 s on 8 vCPUs (Intel Xeon).", "PBEsol single points in our DFT code, with a search for lower electronic states and Berry phases (96 atoms): 94 s on 8 vCPUs (AMD EPYC).", "LDA single points in our DFT code, with a search for lower electronic states and Berry phases (96 atoms): 141 s on 8 vCPUs (AMD EPYC)."]}